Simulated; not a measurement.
{"formula": "EuRhAl4Si2", "space_group": "P4/mmm", "property": "Bader charges", "method": {"name": "r²SCAN, with Bader's analysis of the density", "program": "our DFT code", "known_error": "In our tests on over 100 crystals, our DFT code's and VASP's mean charges of an element differed by 0.01 e in the median, and by about 0.3 e at most, in perchlorates, where our DFT code's match a calculation with all the electrons."}, "notes": ["A Bader charge is not an oxidation state: in a salt it's usually smaller, and in an alloy it also counts how the atoms share the space.", "Our own script averages the atoms' charges, and gives any maximum of the density on a bond between two like atoms of a non-metal or metalloid to those atoms.", "Electrons between the atoms, as in an electride, count as an atom's unless the density has a maximum there.", "The remaining notes are on the crystal's structure and ground state.", "r²SCAN puts Eu's filled 4f levels too high, which narrows the gap of a compound of divalent Eu or closes it, and its volume can be 5% too small.", "r²SCAN can choose the wrong magnetic order in a metal."], "caution": "The crystal's structure or ground state is in some doubt; see the notes after the results.", "structure": {"cell": {"a": 4.172, "c": 8.226}, "sites": [["Eu", "1a", 0, 0, 0], ["Rh", "1b", 0, 0, 0.5], ["Al", "4i", 0, 0.5, 0.3321], ["Si", "2h", 0.5, 0.5, 0.1425]], "relaxed_in": "r²SCAN", "starting_structure": "a measured one from the Crystallography Open Database"}, "values": {"mean_charges_e": {"Eu": 1.29, "Rh": -4.34, "Al": 1.75, "Si": -1.98}, "mean_basin_volumes_Å3": {"Eu": 19.2, "Rh": 36.6, "Al": 8.0, "Si": 27.7}}, "ground_state": {"method": "r²SCAN", "program": "our DFT code", "energy_above_hull_meV_per_atom": 0, "magnetic_order": "antiferromagnetic", "kind_of_order_is_decided_in_this_method": false}, "notes_on_the_results": {"notes": ["The remaining notes are on the crystal's structure and ground state.", "The magnetic order is undecided, since the lowest states are too close to rank with confidence."]}, "run_times": {"this_property": ["Our DFT code, r²SCAN single point with Bader charges (16 atoms, 288 k-points, spin-polarised): 30 s on 16 vCPUs (AMD EPYC)."]}}